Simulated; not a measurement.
{"material": "Rh(111) on Y₂O₃(110) (bixbyite structure)", "family": "metal films on oxides and halides", "design": {"metal": "Rh(111)", "substrate": "Y2O3(110)"}, "interface": "Rh(111) on Y₂O₃(110) (bixbyite structure)", "metal_structure": "fcc", "model": "A clean film on a clean face, at 0 K. It is strained to a common cell with at least six of its atoms to a layer, and never to a smaller one or a multiple of that, even where the two lattices match, so it usually meets the face at many different sites. The work of adhesion is the work to part them, or twice the metal's surface energy if that is less. The contact angle follows from it by the Young–Dupré equation.", "method": "r²SCAN+rVV10 with PAW at 450 eV, in the DFT code. The learned potential PET-MAD searched for the face's reconstruction and the film's placing, and DFT relaxed the lowest that it found, with the ceramic's lower half held and the film's outer layers rigid. There is no dipole correction. Each material's crystal and surface energy, and an insulator's band edges, were calculated once beforehand, and aren't among this design's timed runs.", "check_against_measurements": {"summary": "The work of adhesion was compared with published wetting, mostly read at second hand (Harding 1970, Ogino 1973, Li 1992, Gladkikh 2015, and others). Nearly all is of liquid drops, whose works were divided by 0.78, the median ratio of the liquids' measured tensions to the calculated surface energies. On 46 pairs, changes were 0.73 J/m² off, against 0.84 for predicting none, but changes of substrate alone were no better than predicting none, and Fe, Co and Ni on silica came out about 1 J/m² too low. So the least change is supported only for a change of metal. A single contact angle, fitted to all pairs, does better, at 0.60. Pairs that reacted in the laboratory were left out, though some are allowed here, such as Ti on MgO. The angle was not scored, and the height and the barrier are unchecked. Three pairs that were found later, on Y₂O₃ and BaTiO₃, were missed by 0.4 to 0.6 J/m², and leave those figures nearly as they are. Only 16 of the listed crystals were compared, so the rest are unchecked, as are films of Sb, Bi and compounds.", "properties": {"work of adhesion": {"bar": "missed, with an error in a change of 0.73 J/m² where at most 0.45 was allowed, and 73% of signs right where 80% were needed", "least_change_taken_as_resolved": "0.8 J/m²"}}, "failed": {"a work of adhesion's change between two substrates": "an error in a change of 0.68 J/m², against a bar of 0.45 and 0.60 for predicting no change"}}, "known_limit": "The work to part is the strained film's, while the metal's surface energy is the unstrained one. The contact angle, the cap on the work of adhesion and any interface energy therefore mix the two, and may be biased where the strain changes the film's area by over 5%, as it does in this cell. The size of that bias wasn't calculated.", "warnings": ["To fit the cell, the film is strained by over 7% in one direction, far more than a thick film would hold. The work to part is that strained film's, while the metal's surface energy, which sets the contact angle and caps the work of adhesion, is the unstrained one."], "work_of_adhesion_J_per_m2": 1.98, "work_to_part_J_per_m2": 1.98, "work_to_part_before_sides_relax_J_per_m2": 2.41, "work_to_part_by_PET_MAD_J_per_m2": 1.72, "given_back_as_sides_relax_J_per_m2": {"film": 0.19, "ceramic": 0.24}, "contact_angle_degrees": 105, "metal_surface_energy_J_per_m2": 2.67, "ceramic_surface_energy_mean_of_both_faces_J_per_m2": 1.51, "first_layer_above_highest_ceramic_atom_angstrom": 2.32, "first_layer_to_nearest_ceramic_atom": {"Rh–O": {"least_angstrom": 2.06, "mean_angstrom": 2.96, "film_atoms": 14, "film_atoms_near_the_least": 5, "near_means_within_angstrom": 0.35}, "Rh–Y": {"least_angstrom": 2.91, "mean_angstrom": 3.16, "film_atoms": 14, "film_atoms_near_the_least": 11, "near_means_within_angstrom": 0.35}}, "in_the_top_angstrom_of_a_cell_of_the_bare_face": "6 O and 4 Y", "area_angstrom2": 79.2, "film_principal_strains": [0.008, -0.0969], "angle_as_laid_between_film_shortest_in_plane_bond_and_face_shortest_repeat_degrees": 14.4, "k_mesh": [3, 3, 1], "electron_barrier_with_HSE06_edges_eV": 2.71, "ceramic_HSE06_gap_on_its_mesh_eV": 5.69, "barrier_range_over_the_middle_atoms_eV": 0.35, "barrier_definition": "The bulk's HSE06 conduction edge, lined up on the electrostatic potential at the slab's middle atoms, less the slab's r²SCAN+rVV10 Fermi level. The range is the span of those atoms' line-ups. That span is between single sites of a thin, relaxed slab, and isn't the mean's error. In 173 test designs the innermost atoms alone moved the mean by at most about 0.25 eV.", "bulk_HSE06_and_r2SCAN_edges_seconds_on_16_CPUs": 275, "structure_relaxed_by_PET_MAD": {"cell_angstrom": [[-3.055, 8.641, 0.0], [-9.165, 0.0, 0.0], [0.0, 0.0, 33.827]], "elements": ["O", "Y", "O", "O", "Y", "Y", "O", "O", "Y", "O", "Y", "O", "O", "O", "Y", "Y", "O", "O", "O", "Y", "O", "Y", "O", "O", "Y", "Y", "O", "O", "Y", "O", "Y", "O", "O", "O", "Y", "Y", "O", "O", "O", "Y", "O", "Y", "O", "O", "Y", "Y", "O", "O", "Y", "O", "Y", "O", "O", "O", "Y", "Y", "O", "O", "O", "Y", "O", "Y", "O", "O", "Y", "Y", "O", "O", "Y", "O", "Y", "O", "O", "O", "Y", "Y", "O", "O", "O", "Y", "Rh", "Rh", "Rh", "Rh", "Rh", "Rh", "Rh", "Rh", "Rh", "Rh", "Rh", "Rh", "Rh", "Rh", "Rh", "Rh", "Rh", "Rh", "Rh", "Rh", "Rh", "Rh", "Rh", "Rh", "Rh", "Rh", "Rh", "Rh", "Rh", "Rh", "Rh", "Rh", "Rh", "Rh", "Rh", "Rh", "Rh", "Rh", "Rh", "Rh", "Rh", "Rh", "Rh", "Rh", "Rh", "Rh", "Rh", "Rh", "Rh", "Rh", "Rh", "Rh", "Rh", "Rh", "Rh", "Rh"], "positions_angstrom": [[-3.92, 4.39, 5.5], [-7.374, 8.434, 5.7], [-6.876, 6.312, 5.565], [-9.703, 2.736, 5.732], [-4.6, 6.423, 5.876], [-7.662, 2.129, 5.909], [-5.504, 1.663, 5.784], [-2.401, 6.682, 6.081], [-1.822, 4.477, 6.059], [-5.33, 8.624, 6.123], [-4.784, 3.307, 7.224], [-8.303, 0.817, 7.447], [-8.297, 7.821, 7.514], [-7.094, 3.423, 7.501], [-7.466, 5.655, 7.609], [-1.335, 1.385, 7.526], [-9.658, 5.267, 7.75], [-5.146, 5.54, 7.792], [-2.595, 3.245, 7.749], [-10.524, 7.386, 7.859], [-2.322, 0.101, 9.156], [-7.428, 2.013, 9.287], [-5.114, 2.201, 9.238], [-2.597, 6.333, 9.424], [-4.58, 0.002, 9.524], [-1.542, 4.313, 9.504], [-9.64, 2.306, 9.548], [-7.107, 6.431, 9.734], [-4.792, 6.62, 9.734], [-9.907, 8.563, 9.817], [-1.72, 1.218, 11.097], [-9.642, 5.394, 11.198], [-7.105, 3.055, 11.22], [-2.582, 3.374, 11.29], [-10.891, 7.281, 11.364], [-4.781, 2.96, 11.364], [-5.115, 5.175, 11.445], [-3.914, 0.801, 11.519], [-3.914, 7.835, 11.528], [-7.44, 5.26, 11.606], [-6.968, 0.002, 12.934], [-10.5, 4.177, 12.999], [-0.721, 1.921, 13.009], [-6.838, 6.785, 13.176], [-7.634, 2.158, 13.248], [-4.583, 6.476, 13.242], [-2.331, 6.158, 13.331], [-5.379, 2.394, 13.484], [-4.773, 0.13, 13.486], [-8.316, 4.312, 13.596], [-10.887, 7.701, 14.872], [-5.258, 5.122, 14.984], [-2.204, 3.506, 14.97], [-4.056, 7.775, 15.063], [-1.32, 1.348, 15.106], [-7.455, 5.68, 15.14], [-3.527, 0.925, 15.184], [-8.134, 1.285, 15.292], [-8.69, 7.552, 15.293], [-4.383, 3.08, 15.349], [-8.441, 4.456, 16.787], [-4.424, 6.312, 16.776], [-11.254, 6.484, 16.721], [-5.593, 2.034, 16.951], [-1.536, 4.28, 16.996], [-7.6, 8.63, 17.032], [-6.596, 6.597, 17.121], [-0.926, 2.114, 17.205], [-7.774, 2.334, 17.255], [-3.775, 4.224, 17.346], [-7.86, 5.535, 18.701], [-3.395, 1.156, 18.484], [-4.056, 7.364, 18.764], [-8.714, 7.631, 18.716], [-4.629, 2.916, 18.848], [-10.921, 7.226, 18.773], [-8.141, 0.802, 18.76], [-10.166, 5.082, 19.017], [-6.732, 3.657, 18.998], [-1.341, 0.911, 19.011], [-10.82, 7.364, 21.683], [-12.88, 9.139, 21.791], [-15.402, 8.59, 21.57], [-8.521, 7.976, 20.722], [-12.423, 11.678, 21.011], [-14.821, 11.075, 21.727], [-17.292, 10.405, 21.605], [-10.589, 9.744, 20.696], [-14.271, 13.544, 20.819], [-16.668, 12.92, 21.685], [-9.933, 12.27, 21.058], [-13.237, 6.763, 20.781], [-18.553, 14.702, 21.702], [-11.871, 14.195, 21.713], [-9.882, 6.447, 24.014], [-11.68, 8.389, 24.038], [-14.144, 7.766, 23.74], [-16.592, 7.066, 23.857], [-11.232, 10.753, 23.046], [-13.604, 10.294, 24.028], [-16.11, 9.6, 23.917], [-9.298, 8.842, 23.258], [-13.328, 12.696, 23.259], [-15.657, 12.143, 24.025], [-18.13, 11.355, 23.928], [-15.335, 14.576, 23.197], [-17.642, 13.895, 24.001], [-10.918, 13.143, 23.927], [-8.402, 6.002, 26.14], [-10.366, 7.854, 26.14], [-12.767, 7.236, 26.14], [-15.167, 6.619, 26.14], [-9.93, 10.322, 26.14], [-12.33, 9.705, 26.14], [-14.731, 9.088, 26.14], [-17.131, 8.471, 26.14], [-11.894, 12.174, 26.14], [-14.294, 11.557, 26.14], [-16.695, 10.94, 26.14], [-13.858, 14.026, 26.14], [-16.258, 13.408, 26.14], [-18.659, 12.791, 26.14], [-11.312, 6.825, 28.327], [-13.276, 8.676, 28.327], [-15.676, 8.059, 28.327], [-8.912, 7.442, 28.327], [-12.84, 11.145, 28.327], [-15.24, 10.528, 28.327], [-17.64, 9.911, 28.327], [-10.876, 9.294, 28.327], [-14.804, 12.997, 28.327], [-17.204, 12.38, 28.327], [-10.439, 11.763, 28.327], [-13.712, 6.208, 28.327], [-19.168, 14.231, 28.327], [-12.403, 13.614, 28.327]]}, "structure_relaxed_by_DFT": {"cell_angstrom": [[-3.055, 8.641, 0.0], [-9.165, 0.0, 0.0], [0.0, 0.0, 33.827]], "elements": ["O", "Y", "O", "O", "Y", "Y", "O", "O", "Y", "O", "Y", "O", "O", "O", "Y", "Y", "O", "O", "O", "Y", "O", "Y", "O", "O", "Y", "Y", "O", "O", "Y", "O", "Y", "O", "O", "O", "Y", "Y", "O", "O", "O", "Y", "O", "Y", "O", "O", "Y", "Y", "O", "O", "Y", "O", "Y", "O", "O", "O", "Y", "Y", "O", "O", "O", "Y", "O", "Y", "O", "O", "Y", "Y", "O", "O", "Y", "O", "Y", "O", "O", "O", "Y", "Y", "O", "O", "O", "Y", "Rh", "Rh", "Rh", "Rh", "Rh", "Rh", "Rh", "Rh", "Rh", "Rh", "Rh", "Rh", "Rh", "Rh", "Rh", "Rh", "Rh", "Rh", "Rh", "Rh", "Rh", "Rh", "Rh", "Rh", "Rh", "Rh", "Rh", "Rh", "Rh", "Rh", "Rh", "Rh", "Rh", "Rh", "Rh", "Rh", "Rh", "Rh", "Rh", "Rh", "Rh", "Rh", "Rh", "Rh", "Rh", "Rh", "Rh", "Rh", "Rh", "Rh", "Rh", "Rh", "Rh", "Rh", "Rh", "Rh"], "positions_angstrom": [[-3.92, 4.39, 5.5], [-7.374, 8.434, 5.7], [-6.876, 6.312, 5.565], [-9.703, 2.736, 5.732], [-4.6, 6.423, 5.876], [-7.662, 2.129, 5.909], [-5.504, 1.663, 5.784], [-2.401, 6.682, 6.081], [-1.822, 4.477, 6.059], [-5.33, 8.624, 6.123], [-4.784, 3.307, 7.224], [-8.303, 0.817, 7.447], [-8.297, 7.821, 7.514], [-7.094, 3.423, 7.501], [-7.466, 5.655, 7.609], [-1.335, 1.385, 7.526], [-9.658, 5.267, 7.75], [-5.146, 5.54, 7.792], [-2.595, 3.245, 7.749], [-10.524, 7.386, 7.859], [-2.322, 0.101, 9.156], [-7.428, 2.013, 9.287], [-5.114, 2.201, 9.238], [-2.597, 6.333, 9.424], [-4.58, 0.002, 9.524], [-1.542, 4.313, 9.504], [-9.64, 2.306, 9.548], [-7.107, 6.431, 9.734], [-4.792, 6.62, 9.734], [-9.907, 8.563, 9.817], [-1.72, 1.218, 11.097], [-9.642, 5.394, 11.198], [-7.105, 3.055, 11.22], [-2.582, 3.374, 11.29], [-10.891, 7.281, 11.364], [-4.781, 2.96, 11.364], [-5.115, 5.175, 11.445], [-3.914, 0.801, 11.519], [-3.914, 7.835, 11.528], [-7.44, 5.26, 11.606], [-6.973, 0.004, 12.922], [-10.5, 4.174, 12.989], [-0.721, 1.919, 13.0], [-6.84, 6.787, 13.168], [-7.638, 2.158, 13.244], [-4.584, 6.476, 13.235], [-2.333, 6.155, 13.321], [-5.384, 2.388, 13.476], [-4.78, 0.129, 13.48], [-8.317, 4.31, 13.586], [-10.892, 7.703, 14.856], [-5.26, 5.113, 14.963], [-2.21, 3.495, 14.947], [-4.059, 7.774, 15.048], [-1.323, 1.344, 15.098], [-7.455, 5.681, 15.127], [-3.531, 0.921, 15.171], [-8.145, 1.278, 15.279], [-8.699, 7.549, 15.275], [-4.388, 3.071, 15.341], [-8.443, 4.452, 16.759], [-4.428, 6.303, 16.744], [-11.253, 6.471, 16.684], [-5.609, 2.029, 16.93], [-1.539, 4.27, 16.961], [-7.61, 8.625, 17.009], [-6.597, 6.593, 17.096], [-0.925, 2.112, 17.189], [-7.788, 2.327, 17.246], [-3.778, 4.222, 17.32], [-7.865, 5.53, 18.665], [-3.395, 1.174, 18.422], [-4.057, 7.359, 18.719], [-8.721, 7.611, 18.69], [-4.638, 2.913, 18.812], [-10.927, 7.219, 18.721], [-8.154, 0.781, 18.743], [-10.164, 5.075, 18.973], [-6.75, 3.643, 18.981], [-1.357, 0.888, 18.985], [-10.836, 7.351, 21.654], [-12.89, 9.113, 21.779], [-15.414, 8.584, 21.547], [-8.546, 7.979, 20.707], [-12.418, 11.649, 20.964], [-14.819, 11.052, 21.712], [-17.292, 10.407, 21.558], [-10.589, 9.758, 20.699], [-14.255, 13.533, 20.792], [-16.659, 12.911, 21.662], [-9.937, 12.284, 21.052], [-13.194, 6.73, 20.745], [-18.527, 14.708, 21.717], [-11.843, 14.174, 21.686], [-9.874, 6.44, 23.986], [-11.672, 8.401, 24.01], [-14.138, 7.764, 23.731], [-16.59, 7.082, 23.85], [-11.264, 10.772, 23.025], [-13.613, 10.304, 24.009], [-16.122, 9.617, 23.882], [-9.309, 8.828, 23.172], [-13.34, 12.702, 23.178], [-15.647, 12.146, 24.012], [-18.132, 11.354, 23.874], [-15.345, 14.582, 23.168], [-17.643, 13.888, 23.991], [-10.932, 13.158, 23.91], [-8.386, 6.022, 26.13], [-10.35, 7.873, 26.13], [-12.751, 7.256, 26.13], [-15.151, 6.639, 26.13], [-9.914, 10.342, 26.13], [-12.314, 9.725, 26.13], [-14.714, 9.108, 26.13], [-17.115, 8.491, 26.13], [-11.878, 12.194, 26.13], [-14.278, 11.577, 26.13], [-16.678, 10.96, 26.13], [-13.842, 14.046, 26.13], [-16.242, 13.428, 26.13], [-18.642, 12.811, 26.13], [-11.296, 6.845, 28.317], [-13.26, 8.696, 28.317], [-15.66, 8.079, 28.317], [-8.895, 7.462, 28.317], [-12.823, 11.165, 28.317], [-15.224, 10.548, 28.317], [-17.624, 9.931, 28.317], [-10.859, 9.314, 28.317], [-14.787, 13.017, 28.317], [-17.188, 12.4, 28.317], [-10.423, 11.782, 28.317], [-13.696, 6.228, 28.317], [-19.152, 14.251, 28.317], [-12.387, 13.634, 28.317]]}, "run_times": ["search of a film's placings with PET-MAD (136 atoms): 163 s on 16 vCPUs (Intel Xeon).", "r²SCAN+rVV10 relaxation of a slab, 5 runs (56 to 136 atoms): 49 to 461 s each on 16 vCPUs (AMD EPYC).", "r²SCAN+rVV10 levels of a slab (136 atoms): 148 s on 16 vCPUs (AMD EPYC)."]}